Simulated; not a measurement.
{"material": "amorphous Si₈₈H₁₂ at 2.144 g/cm³", "nominal_atomic_percent": {"H": 12.0, "Si": 88.0}, "how_its_cells_were_made": "Learned potentials (NEPs) cooled 6 melts of about 109 atoms (starting temperature 2100 to 2400 K) at 4.5 to 21 K/ps, at the stated density. Of several coolings of each, the amorphous one of lowest energy was annealed by the learned potential PET-MAD. The amorphous ones were 6 from NEP89. VASP, in r²SCAN+rVV10 without spin, then relaxed each glass's atoms at 0 K. Springs hindered gas molecules from forming while it was hot. The density is an input. So fast a quench leaves far more dangling bonds than a real film has, and the composition may really crystallise or unmix.", "cell": "Number 1 of 6. One cell's values scatter about the glass's.", "atoms_in_the_cell": {"H": 14, "Si": 98}, "structure": {"method": "A learned potential's quench, last relaxed in r²SCAN+rVV10 by our DFT code.", "cubic_cell_side_angstrom": 12.892, "positions_angstrom": {"H": [[8.45, 3.12, 10.62], [12.5, 5.19, 9.92], [1.49, 6.37, 8.86], [9.79, 0.08, 10.15], [12.58, 6.48, 7.52], [11.65, 0.44, 9.02], [0.44, 11.71, 5.58], [8.81, 4.58, 7.67], [12.37, 3.07, 8.14], [9.3, 1.24, 0.02], [12.62, 12.43, 3.48], [2.03, 1.62, 1.31], [10.04, 3.99, 6.16], [9.05, 2.33, 5.95]], "Si": [[4.92, 1.86, 0.97], [7.56, 3.99, 2.04], [6.65, 0.04, 6.1], [0.41, 9.75, 2.26], [6.03, 2.51, 2.92], [1.42, 7.21, 11.64], [8.82, 10.65, 8.02], [7.59, 8.49, 10.16], [9.55, 3.04, 2.66], [4.79, 10.28, 8.07], [4.72, 9.9, 11.42], [12.3, 12.1, 8.49], [11.3, 9.43, 5.95], [9.32, 5.8, 12.78], [5.89, 3.52, 7.13], [12.82, 2.95, 3.22], [2.28, 1.24, 5.04], [2.47, 12.36, 12.5], [7.52, 5.95, 3.28], [0.83, 12.04, 2.55], [8.1, 5.71, 8.32], [5.73, 11.16, 1.62], [11.16, 10.12, 1.27], [2.93, 7.36, 6.13], [2.91, 12.5, 3.44], [4.04, 12.68, 1.37], [5.71, 1.82, 11.6], [8.51, 10.31, 11.37], [1.32, 9.17, 10.19], [1.51, 6.16, 2.59], [6.2, 4.72, 9.15], [9.68, 8.71, 4.42], [12.05, 6.24, 1.94], [12.46, 5.83, 11.27], [3.56, 7.29, 1.83], [5.14, 9.0, 2.41], [10.29, 12.59, 4.7], [7.13, 4.93, 12.79], [3.07, 3.41, 4.9], [3.95, 2.44, 8.13], [11.93, 11.73, 6.13], [10.13, 1.23, 1.27], [2.45, 3.97, 7.11], [11.99, 10.08, 9.82], [7.15, 7.21, 6.81], [12.57, 5.61, 6.3], [2.46, 10.12, 12.04], [3.72, 10.72, 4.74], [2.12, 3.62, 11.66], [5.58, 9.27, 4.61], [1.73, 12.23, 8.58], [6.47, 1.47, 7.89], [6.65, 10.18, 12.68], [4.88, 11.65, 9.9], [0.85, 0.67, 0.73], [8.63, 12.09, 9.88], [3.69, 2.3, 10.48], [4.42, 6.14, 9.57], [10.56, 8.15, 2.32], [8.63, 7.14, 1.63], [12.87, 1.67, 5.21], [8.54, 11.6, 5.97], [6.91, 9.21, 8.06], [6.59, 0.31, 10.0], [1.12, 6.68, 4.79], [7.77, 10.08, 4.43], [2.89, 3.02, 0.88], [5.23, 5.97, 3.62], [7.05, 3.54, 10.96], [10.72, 9.6, 11.85], [0.21, 3.37, 6.87], [2.41, 9.99, 8.24], [10.47, 5.22, 5.46], [3.08, 0.53, 7.1], [1.84, 8.54, 0.7], [11.17, 4.58, 3.34], [6.71, 8.19, 0.93], [2.71, 6.11, 8.03], [5.16, 7.2, 5.56], [5.47, 7.77, 10.86], [5.29, 3.89, 4.69], [8.73, 6.73, 5.14], [0.29, 8.87, 4.62], [10.56, 7.23, 11.39], [9.96, 11.99, 2.33], [9.21, 1.76, 4.58], [3.27, 5.66, 11.55], [12.13, 2.37, 1.01], [7.16, 0.82, 3.98], [4.66, 11.88, 6.46], [9.44, 7.28, 9.37], [3.0, 0.1, 10.36], [2.11, 9.53, 5.96], [5.19, 6.48, 0.02], [11.49, 4.7, 0.18], [2.01, 3.94, 2.86], [10.58, 9.02, 8.2], [7.64, 11.75, 2.8]]}}, "density": {"method": "It's an input.", "g_per_cm3": 2.14}, "pressure": {"method": "The static pressure at that density, in r²SCAN+rVV10 by our DFT code.", "known_error": "It was within 1.5 GPa of VASP's in 19 films. It depends on the quench, and isn't a prediction of a deposited film's stress.", "gpa": 1.7}, "thermal_conductivity": {"method": "Calculated by the harmonic theory of Allen and Feldman, in r²SCAN+rVV10 without spin, by our plane-wave PAW DFT code. That relaxed the cell's atoms again at its volume, to 0.003 eV/Å, and found its force constants by perturbation theory, at 500 eV and the k-point (¼, ¼, ¼). They were interpolated to 4×4×4 wavevectors. The long-ranged forces of the Born charges are left out in this cell, where the filled and empty levels at that k-point, which may be a defect's, lie within 0.5 eV, and the levels there are smeared by 0.05 eV. A mode's diffusivity sums its couplings to the others by the heat flux, and we gave that sum's delta function a Gaussian's standard deviation of 1.1 meV, which is four spacings of the lower half of the modes. The modes have Bose–Einstein statistics, and the structure is frozen at every temperature. Anharmonicity, the long free paths of sound waves, any electrons' heat and a film's interfaces are left out.", "known_error": "It failed its check, and can read far too low. For 17 films of silicon nitride, silicon and carbon at room temperature, it gave a median 0.7 of the measured value, and 0.4 to 1.0 for eight in ten. It told them apart no better than one constant does. Hydrogenated silicon came out at a third of the measured value, and a bulk diamond-like carbon at under a tenth. Three carbon films read 0.8 to 1.5 at room temperature, and 0.4 to 0.9 at 100 K.", "cautions": ["Some of these results are doubtful; see the notes after them."], "at_300_k_w_per_m_k": 0.56, "along_x_y_and_z_at_300_k_w_per_m_k": [0.563, 0.521, 0.596], "by_temperature_w_per_m_k": {"100 K": 0.35, "150 K": 0.448, "200 K": 0.504, "250 K": 0.539, "300 K": 0.56, "400 K": 0.584, "500 K": 0.596, "600 K": 0.603}, "notes_on_the_results": {"cautions": ["In this cell, halving or doubling the Gaussian changes the value at 100 K by 10%."]}}, "run_times": ["r²SCAN+rVV10 relaxation, perturbation theory and Allen–Feldman sums in our DFT code (112 atoms): 1,785 s on 16 vCPUs (AMD EPYC)."]}